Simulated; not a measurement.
{"formula": "Sr5Te4S", "space_group": "I4/mmm", "property": "band gap", "method": {"name": "HSE06, without phonons or spin–orbit coupling, but for the values that name the coupling", "program": "dft", "known_error": "In our tests on 150 semiconductors to which it gave 1 to 4 eV, HSE06 missed the measured gap by 0.3 eV on average, and was up to about 1 eV too narrow in ionic ones."}, "notes": ["The change that spin–orbit coupling makes to the gap is from HSE06 made self-consistent with it.", "In our tests on 16 gaps under 4 eV, HSE06 with the coupling was 0.2 eV narrower than measured on average, and it can be 1 eV narrower in an ionic crystal.", "Coordinates of k are in the reciprocal axes of the conventional cell."], "structure": {"cell": {"a": 4.643, "c": 32.65}, "sites": [["Sr", "2a", 0, 0, 0], ["Sr", "4e", 0, 0, 0.2001], ["Sr", "4e", 0, 0, 0.407], ["Te", "4e", 0, 0, 0.0985], ["Te", "4e", 0, 0, 0.3025], ["S", "2b", 0, 0, 0.5]], "relaxed_in": "r²SCAN+rVV10", "starting_structure": "a calculated one from the Alexandria database"}, "values": {"band_gap_eV": 2.44, "gap_type": "indirect", "valence_top_at": "Γ", "conduction_bottom_at": "zone-boundary point k = (0, 0, 1)", "least_direct_gap_eV": 2.48, "least_direct_gap_at": "zone-boundary point k = (0, 0, 1)", "band_gap_with_spin_orbit_eV": 2.14, "least_direct_gap_with_spin_orbit_eV": 2.18}, "ground_state": {"method": "r²SCAN+rVV10", "program": "dft", "energy_above_hull_meV_per_atom": 44, "band_gap_eV": 2.05, "band_gap_with_spin_orbit_eV": 1.78, "magnetic_order": "none"}, "notes_on_the_results": {"notes": ["At their nearest, the two edges' k-points lie 0.19 Å⁻¹ apart."]}, "run_times": {"this_property": ["HSE06 single point with band energies, 2 runs (10 atoms, 25 k-points): 17 s (bands at 3 k-points) and 18 s (bands at 1 k-point) on 16 vCPUs (AMD EPYC).", "HSE06+SOC single point with band energies (10 atoms, 25 k-points, bands at 1 k-point): 95 s on 32 vCPUs (AMD EPYC).", "Together these used 60 vCPU-minutes."]}}